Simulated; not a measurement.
{"formula": "Cu2InBSe4", "space_group": "I-4", "property": "point defect", "of": {"defect": "Se on In's site"}, "method": {"name": "r²SCAN supercell at one k-point, searched from several starting structures in PBEsol, corrected for its size, and set against HSE06's band edges", "program": "VASP 6.6.1, with our DFT code for the band edges and the permittivity, and pydefect 0.10.1 for the correction"}, "notes": ["The remaining notes are on the crystal's structure and ground state.", "r²SCAN puts Cu's and Ag's filled d levels too high, so such a compound's gap is typically 0.6 to 1.1 eV too narrow, and can close."], "caution": "Some of these results are doubtful; see the notes after them.", "structure": {"cell": {"a": 5.515, "c": 10.827}, "sites": [["Cu", "2a", 0, 0, 0], ["Cu", "2c", 0, 0.5, 0.25], ["In", "2b", 0, 0, 0.5], ["B", "2d", 0, 0.5, 0.75], ["Se", "8g", 0.2059, 0.2615, 0.8579]], "relaxed_in": "r²SCAN", "starting_structure": "a calculated one from the Open Quantum Materials Database"}, "values": {"host_band_gap_eV": 1.72, "stable_charges": [1, 0, -1, -2], "transition_levels": [{"charges": "+1/0", "above_valence_band_eV": 0.47, "below_conduction_band_eV": 1.24}, {"charges": "0/-1", "above_valence_band_eV": 0.92, "below_conduction_band_eV": 0.8}, {"charges": "-1/-2", "above_valence_band_eV": 1.35, "below_conduction_band_eV": 0.37}], "formation_energy_with_fermi_level_at_valence_band_top_eV": {"+1": 0.95, "0": 1.43, "-1": 2.35, "-2": 3.69, "-3": 5.46}, "formation_energy_with_fermi_level_in_mid_gap_eV": 1.43, "growth_for_these_energies": {"favours_the_defect": "most", "chemical_potentials_from_elements_at_0_K_eV": {"Se": -0.11, "In": -1.71}, "in_equilibrium_with": ["the phases into which the crystal would decompose, in its place", "solid BSe from our own calculations", "solid Cu₂InSe₃ from OQMD", "solid BSe₂ from the Materials Project", "solid Cu₃BSe₄ from Alexandria"]}, "opposite_growth": {"chemical_potentials_from_elements_at_0_K_eV": {"Se": -0.31, "In": -1.47}, "in_equilibrium_with": ["the phases into which the crystal would decompose, in its place", "solid BSe from our own calculations", "solid Cu₂InSe₃ from OQMD", "solid B₇Se₃ from our own calculations", "solid CuInSe₂ from the Materials Project"], "adds_to_formation_energy_eV": 0.45}, "unpaired_electrons": {"+1": 0, "0": 1, "-1": 0, "-2": 1}, "capture_of_a_carrier": {"charge_before": -1, "captures": "hole", "zero_phonon_line_eV": 0.92, "relaxation_energy_eV": 0.31, "mean_phonon_energy_meV": 7, "huang_rhys_factor": 42.5, "classical_barrier_to_nonradiative_capture_eV": 0.3, "emission_peak_if_radiative_eV": 0.61, "emission_width_at_300_K_eV": 0.3}}, "ground_state": {"method": "r²SCAN", "program": "our DFT code", "energy_above_hull_meV_per_atom": 51, "magnetic_order": "none"}, "notes_on_the_results": {"notes": ["Charges from +3 to −3 were calculated, in a supercell of 48 atoms whose images lie 10.3 Å apart. There, at one mean-value k-point, away from Γ, VASP relaxed 28 defect structures with PBEsol, and then, with r²SCAN, the best at each charge that the defect held. A relaxation stops, often at its first step in the second functional, once it is predicted to gain under 4 meV more in the first or 8 meV in the second, and that gain is counted. One that runs out of steps may have up to 50 meV left. The size correction (after Kumagai and Oba) uses a static permittivity of 11.8.", "Aligned by the mean electrostatic potential, HSE06's valence-band top lies 0.55 eV below r²SCAN's, and its conduction-band bottom 0.18 eV above r²SCAN's, whose gap is 0.98 eV with the supercell's settings. Unless it is said below, a deep level stays put while those edges move, so its depth changes by that edge's shift.", "At a charge of +1, it has 4 Se at 2.53 to 2.80 Å, where In had 4 Se at 2.59 Å. At a charge of 0, with one unpaired electron and 45% of the atoms' spin on two Se, it has 3 Se at 2.51 to 2.72 Å, where In had 4 Se at 2.59 Å (of which 1 Se is now 3.21 Å away), and lies 0.7 Å off the site. At a charge of −1, it has 2 Cu at 2.33 to 2.71 Å and 2 Se at 2.40 to 2.78 Å, where In had 4 Se at 2.59 Å (of which 2 Se are now 3.05 to 3.37 Å away), and lies 1.1 Å off the site, and one Cu atom has moved 1.1 Å off its site. At a charge of −2, with one unpaired electron and 52% of the atoms' spin on one Cu and two Se, it has 2 Cu at 2.34 to 2.49 Å and 2 Se at 2.40 to 2.78 Å, where In had 4 Se at 2.59 Å (of which 2 Se are now 3.33 to 3.37 Å away), and lies 1.3 Å off the site, and one Cu atom has moved 1.0 Å towards the defect's site.", "At a charge of −3 it or the atoms near it can rearrange, but the best such structure that was found misses being stable by 0.05 eV where it comes nearest: it has 1 Se at 2.37 Å and 2 Cu at 2.39 to 2.44 Å, where In had 4 Se at 2.59 Å (of which 3 Se are now 2.94 to 3.54 Å away), and lies 1.7 Å off the site, and one Se atom has moved 1.1 Å away from the defect's site.", "These energies put the crystal 51 meV per atom above its competing phases of other formulas, so it is taken as level with them, which narrows the chemical potentials' range or fixes them.", "At a charge of −1 the defect can capture a hole from the valence-band top, which frees 0.92 eV. The atoms then move, by 13.8 amu^½ Å in mass-weighted distance, and give 0.31 eV to phonons, so the emission peaks at 0.61 eV. Of that relaxation, 0.03 eV is the correction for the cell's size, mostly for the ions' polarisation beyond it. The motion and its forces are only those within the cell. By the forces that set off that motion, the phonons' mean energy is 7 meV, and so the Huang–Rhys factor is 42. That makes the band 0.11 eV wide at half its height in the cold, and 0.30 eV at 300 K. The two states' parabolas cross 0.30 eV up, which is the classical barrier to capture without light. Any error in HSE06's gap passes into these energies. Stiff modes rule the phonons' mean energy, so the Huang–Rhys factor is a lower bound. In our tests in GaN, this method's emission peaks were 0.15 to 0.9 eV too low.", "No growth is in equilibrium with so unstable a crystal. Its own atoms' chemical potentials are on average 0.05 eV higher than those that are used, and one element's may be many times that, which would shift the formation energies, but not the levels.", "The size correction reaches 1.8 eV, so the energy at a charge of −3 is less sure. The level (+1/0) lies inside r²SCAN's own valence band, and would leave the gap if it moved with that edge to HSE06's. Only the nearest neighbours are listed, so longer bonds may be left out."], "on_the_method": {"known_error": "This sort of defect wasn't checked systematically, but donors' levels deeper than 0.1 eV were 0.4 eV from measured ones on average, and anion vacancies' 0.6 eV; formation energies were 0.5 eV off for Schottky and Frenkel pairs, nearly all in halides, and a like calculation of neutral oxygen vacancies was 0.8 eV off."}}, "run_times": {"this_property": ["Our DFT code, r²SCAN single point (8 atoms, 4×4×4 k-mesh): 8 s on 4 vCPUs (AMD EPYC).", "Our DFT code, HSE06 single point with band energies (8 atoms, 5×5×5 k-mesh, bands at 2 k-points): 72 s on 16 vCPUs (AMD EPYC).", "Our DFT code, r²SCAN single point with band energies (8 atoms, 128 k-points, bands at 4 k-points): 11 s on 4 vCPUs (AMD EPYC).", "Our DFT code, r²SCAN DFPT Γ-point phonons, permittivity and Born charges with their ground state (8 atoms, 128 k-points, 432-point k-mesh for the density and further k-points of its own for the field's response): 2.2 min on 16 vCPUs (AMD EPYC).", "pydefect, finite-size charge corrections, 30 runs: 2 to 4 s each on 4 vCPUs, summing to 75 s.", "Its runs, timed or not, include those on the perfect crystal, and any on an element, but not those behind its hull of competing phases."]}}